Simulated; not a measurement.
{"formula": "SrZnAsF", "space_group": "P4/nmm", "property": "surface energy and band edges", "of": {"face": "(1 0 1)", "termination": "Sr, with ZnF at 0.57 Å beneath it as cut"}, "method": {"name": "r²SCAN on a slab, with HSE06 for the band edges that are marked so", "program": "dft", "known_error": "In our tests on ten faces, ionisation energies were on average 0.4 eV off in HSE06 and 0.8 in r²SCAN, and up to 1.1 and 1.7 too low (MgO), and seven faces' affinities 0.3 and 0.4 eV off on average, and up to 0.9 and 1.2; the surface energy is untested."}, "notes": ["The cut breaks 9.8 Sr–As (3.32 Å), 4.9 Sr–F (2.48 Å), 4.9 Zn–As (2.56 Å) and 4.9 Zn–Zn (2.90 Å) bonds per nm², for the two new faces together.", "The Zn–Zn pairs were taken for bonds by their distances alone. Here those atoms are at most weakly bonded to each other, so those pairs are better read as contacts.", "The slab is bare and stoichiometric. A learned potential (PET-OMat) chose its cut and starting positions, from which r²SCAN relaxed it, with its middle held. A reconstruction may have been missed."], "values": {"surface_energy_J_per_m2": 0.71, "ionisation_energy_eV": 2.66, "electron_affinity_eV": 1.59, "ionisation_energy_hse06_eV": 2.84, "electron_affinity_hse06_eV": 1.33, "gap_at_face_eV": 1.07, "tensile_surface_stress_averaged_over_directions_N_per_m": 0.2, "outer_atoms_move_out_from_slab_middle_A": {"Sr": -0.24}}, "structure": {"origin_choice": 2, "cell": {"a": 4.099, "c": 9.124}, "sites": [["Sr", "2c", 0.25, 0.25, 0.3468], ["Zn", "2a", 0.75, 0.25, 0], ["As", "2c", 0.25, 0.25, 0.8318], ["F", "2b", 0.75, 0.25, 0.5]], "relaxed_in": "r²SCAN", "starting_structure": "a calculated one from the Materials Project", "slab": {"atoms": 40, "thickness_A": 18.7, "surface_cell": {"a": 4.1, "b": 10.0, "gamma": 90.0}}}, "ground_state": {"method": "r²SCAN", "program": "dft", "energy_above_hull_meV_per_atom": 0, "magnetic_order": "none"}, "notes_on_the_results": {"notes": ["Another cut of this face gives 0.69 J/m².", "The remaining notes are on the crystal's structure and ground state.", "At its size, the gap in r²SCAN is typically 20 to 40% too narrow, by our tests, and can be under half the real one."]}, "run_times": {"this_property": ["The learned potential PET-OMat, first guess at the structure, which DFT may not use (8 atoms): 17 s on 4 vCPUs (AMD EPYC).", "The learned potential PET-OMat, screening and relaxations of candidate slabs, 3 runs (at most 128 atoms): from 44 s (1 face) to 2.6 min (12 faces) on 16 vCPUs, summing to 4.2 min.", "r²SCAN relaxation in a fixed cell, 2 runs (8 k-points, cell with vacuum, 5 steps): 50 s (32 atoms) and 72 s (24 atoms) on 4 vCPUs.", "r²SCAN relaxation in a fixed cell, 6 runs (8 k-points, cell with vacuum): from 16 s (24 atoms, 5 steps) to 43 s (48 atoms, 6 steps) on 16 vCPUs (AMD EPYC), summing to 3.0 min.", "r²SCAN single point, 11 runs: from 6 s (8 atoms, 80 k-points) to 47 s (32 atoms, 10 k-points, cell with vacuum) on 4 vCPUs, summing to 4.3 min.", "r²SCAN single point, 4 runs (cell with vacuum): from 16 s (40 atoms, 10 k-points) to 29 s (40 atoms, 15 k-points) on 16 vCPUs (AMD EPYC), summing to 96 s.", "r²SCAN single point with band energies, 4 runs (bands at 21 k-points, cell with vacuum): from 30 s (40 atoms, 15 k-points) to 58 s (40 atoms, 10 k-points) on 16 vCPUs (AMD EPYC), summing to 2.9 min.", "r²SCAN single point with band energies, 2 runs (8 atoms, bands at 1 k-point): 7 s (75 k-points) and 8 s (147 k-points) on 4 vCPUs (AMD EPYC).", "HSE06 single point (8 atoms, 147 k-points): 14 s on 16 vCPUs (AMD EPYC).", "HSE06 single point, 4 runs (cell with vacuum): from 3.5 min (32 atoms, 3 k-points) to 5.1 min (24 atoms, 6 k-points) on 16 vCPUs (AMD EPYC), summing to 17 min.", "Together these used 8.1 vCPU-hours.", "These runs were for 4 cuts of its faces together."]}}